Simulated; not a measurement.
{"formula": "Li2AgGeF8", "space_group": "Cmmm", "property": "band gap", "method": {"name": "HSE06, without phonons or spin–orbit coupling", "program": "dft", "known_error": "We have no test on such magnets, and in our tests on 44 magnetic insulators of 3d metals HSE06 missed the measured gap by 0.7 eV on average."}, "notes": ["Whether the gap is direct is judged in the zone of the magnetic cell, which is twice as large as the crystal's primitive cell and folds its bands.", "The remaining notes are on the crystal's structure and ground state.", "r²SCAN can choose the wrong magnetic order, or give one to a crystal that really has none."], "values": {"band_gap_eV": 3.06, "gap_type": "indirect, but nearly direct", "least_direct_gap_eV": 3.08, "sizes_of_the_largest_moments_within_atomic_spheres_μB": {"Ag": 0.59, "F": 0.11}}, "structure": {"cell": {"a": 6.459, "b": 6.474, "c": 6.549}, "sites": [["Li", "4k", 0, 0, 0.2444], ["Ag", "2b", 0.5, 0, 0], ["Ge", "2c", 0.5, 0, 0.5], ["F", "4g", 0.1877, 0, 0], ["F", "4h", 0.2235, 0, 0.5], ["F", "8n", 0, 0.3049, 0.3009]], "relaxed_in": "r²SCAN", "starting_structure": "a calculated one from the Alexandria database"}, "ground_state": {"method": "r²SCAN", "program": "dft", "energy_above_hull_meV_per_atom": 44, "band_gap_eV": 1.32, "magnetic_order": "antiferromagnetic"}, "run_times": {"this_property": ["HSE06 single point with band energies (24 atoms, 30 k-points, bands at 9 k-points, spin-polarised): 32 s on 16 vCPUs (Intel Xeon)."]}}